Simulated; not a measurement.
{"formula": "ScTi2", "space_group": "Pmmn", "property": "magnetic ground state among collinear orders", "method": {"name": "r²SCAN", "program": "dft", "known_error": "On metals with no moment on V to Ni or in an f shell in our tests, it told rightly whether a magnet has a net moment or is an antiferromagnet in 4 of 7, gave moments to 7 of 18 that have no magnetic order, and made weak magnets' moments several times too large. Its competing phases and elements may have used any of our builds. Put on one zero, their energies agreed within 0.13 meV per atom in nine of ten, but about one magnetic run in fifty ended in another state."}, "notes": ["The moments are spins alone, and a site's is that within a sphere whose radius is about 0.4 of its atom's shortest bond.", "A label such as Ti1 counts that element's sites, in the structure's order.", "The polarisation is averaged over about 0.1 eV."], "caution": "Some of these results are doubtful; see the notes after them.", "values": {"magnetic_order": "ferrimagnetic", "kind_of_order_is_decided_in_this_method": false, "net_moment_μB_per_formula_unit": 0.21, "magnetisation_T": 0.041, "site_moments_μB": {"Ti1": 0.47, "Ti2": 0.87, "Ti3": -0.55}, "spin_polarisation_at_fermi_level_percent": 4, "list_of_orders": [{"order": "the ground state's order (spins opposed in none of the Ti1–Ti2 pairs at 2.87 Å and all of the Ti2–Ti3 pairs at 2.88 Å)", "energy_meV_per_magnetic_atom": -7.2}, {"order": "spins opposed in all of the Ti1–Ti2 pairs at 2.87 Å and all of the Ti2–Ti3 pairs at 2.88 Å", "energy_meV_per_magnetic_atom": -5.7}, {"order": "no moments", "energy_meV_per_magnetic_atom": 0}]}, "structure": {"origin_choice": 2, "cell": {"a": 4.789, "b": 9.151, "c": 5.366}, "sites": [["Sc", "4e", 0.25, 0.0849, 0.0931], ["Ti", "2a", 0.25, 0.25, 0.5944], ["Ti", "2b", 0.25, 0.75, 0.1052], ["Ti", "4e", 0.25, 0.5906, 0.5724]], "relaxed_in": "r²SCAN", "starting_structure": "a calculated one from the Open Quantum Materials Database"}, "ground_state": {"method": "r²SCAN", "program": "dft", "energy_above_hull_meV_per_atom": 82}, "notes_on_the_results": {"notes": ["Another order lies about as low in the rougher runs, and the net moment is small, so the kind of order isn't decided.", "By their coarse meshes of k-points, the list's energies can be several meV off.", "Another structure of this formula, one from OQMD in space group Cmcm, lies 23 meV per atom below the crystal.", "Spins are opposed in all of the Ti2–Ti3 pairs at 2.90 Å and in none of the Ti3–Ti3 pairs at 2.92 Å. DFT often gives a metal weak moments that the real one lacks, so this one's may not be real.", "This is the lowest state found from 12 collinear starts. The list's distances and energies, per Ti, are from rougher runs with fewer k-points, on the structure relaxed from parallel spins. With the two compared states relaxed and with the full k-points, this state lies 9.3 meV per Ti below the state without moments."]}}